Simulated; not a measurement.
{"formula": "Sr5Sb3", "space_group": "P6_3/mcm", "property": "magnetic moments under pressure", "method": {"name": "r²SCAN+rVV10, from cells of slightly less and more volume with the shape and atoms relaxed, at 0 K", "program": "dft", "known_error": "In our tests of r²SCAN on three strongly magnetic metals, the net moment's fall with pressure was within 12% of the measured one in two of them, but three times too small in YFe₂, and in 29 crystals whose d ln m/d ln V was 1 or more, another meta-GGA found no magnetic order in half, and typically differed by a factor of two in the rest."}, "notes": ["The values leave out spin–orbit coupling.", "The remaining notes are on the crystal's structure and ground state.", "r²SCAN+rVV10 can give a metal moments that are too large, or that the real one lacks, and can choose the wrong order."], "caution": "The crystal's structure or ground state is in some doubt; see the notes after the results.", "structure": {"cell": {"a": 9.525, "c": 7.377}, "sites": [["Sr", "4d", "1/3", "2/3", 0], ["Sr", "6g", 0.2533, 0, 0.25], ["Sb", "6g", 0.6102, 0, 0.25]], "relaxed_in": "r²SCAN+rVV10", "starting_structure": "a calculated one from the Materials Project"}, "values": {"log_moment_slope_with_log_volume": -0.12, "hydrostatic_bulk_modulus_GPa": 32.0}, "ground_state": {"method": "r²SCAN+rVV10", "program": "dft", "energy_above_hull_meV_per_atom": 0, "magnetic_order": "ferromagnetic"}, "notes_on_the_results": {"notes": ["With 2% less and more volume (steps of 0.02 in ln V), and the shape and atoms relaxed, in the same magnetic order, the pressure changes by +0.67 and −0.61 GPa, which is a bulk modulus of 32.0 GPa. Each 1% of volume changes a by 0.21% and c by 0.58%.", "The integral of the spin density's size, which is 0.13 μB per atom, changes by +0.25% when squeezed and by −0.25% when stretched, so d ln m/d ln V is −0.12. The net moment changes by +0.004 and −0.004 μB per formula unit.", "The remaining notes are on the crystal's structure and ground state.", "The ground state's bands, in r²SCAN+rVV10, touch or overlap only slightly, and that functional can close a real gap."]}, "run_times": {"this_property": ["r²SCAN+rVV10 relaxation in a fixed cell, 5 runs (16 atoms, 189 k-points, spin-polarised): from 26 s (1 step) to 50 s (3 steps) on 16 vCPUs (AMD EPYC), summing to 3.3 min."]}}